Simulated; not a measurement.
{"formula": "NiCoS4", "space_group": "P2/m", "property": "optical response and colour of a metal", "method": {"name": "r²SCAN+rVV10", "program": "dft", "known_error": "In our tests on 21 metals, its reflectance near 633 nm missed the measured one by 4 percentage points in the median, but by 19 to 28 in copper, TiN and AuAl₂, and in an earlier test by 38 in VN."}, "notes": ["The spectrum is that of independent particles, without local fields or spin–orbit coupling. The free electrons' damping isn't calculated, but taken as 0.1 eV. The transitions between bands are smeared by 0.1 eV, and their lifetimes, which would smooth peaks and dips, are left out.", "A reflectance is a flat surface's at normal incidence, and the colour is that of its mirror reflection in daylight. They and ε are means over polarisations. The film is free-standing and has that mean ε, and the sunlight is AM1.5G. The sphere is far smaller than the wavelength, and a value for a range is a mean over photon energy.", "Local fields would change ε most for light polarised perpendicular to its layers.", "The lowest plasmon is taken as the first energy at which ε₁ rises through zero with an ε₂ under 2, or under 5 if that zero is sharp. The strongest peak of energy loss can lie far higher. Over 8 eV ε₁ often grazes zero, so the plasmon can be many eV wide, and another zero could have counted. Its energy hasn't been tested against measurement."], "caution": "The crystal's structure or ground state is in some doubt; see the notes after the results.", "structure": {"cell": {"a": 4.69, "b": 3.342, "c": 5.782, "beta": 91.07}, "sites": [["Ni", "1a", 0, 0, 0], ["Co", "1f", 0, 0.5, 0.5], ["S", "2m", 0.2463, 0, 0.3425], ["S", "2n", 0.2392, 0.5, 0.8342]], "relaxed_in": "r²SCAN+rVV10", "starting_structure": "a guess, made by putting other elements into another crystal's structure, and relaxing or resizing it with learned potentials"}, "values": {"unscreened_plasma_energy_of_free_electrons_eV": 3.56, "least_unscreened_plasma_energy_over_polarisations_eV": 2.8, "polarisation_of_plasmon_and_onset": "in the direction in which the crystal conducts best", "lowest_plasmon_eV": 22.78, "interband_onset_eV": null, "reflectance_percent": {"450 nm": 50, "550 nm": 53, "633 nm": 52, "650 nm": 52}, "permittivity_at_633_nm": {"ε1": 2.6, "ε2": 21}, "interband_ε2": {"0.5 eV": 21, "0.75 eV": 25, "1 eV": 25, "1.25 eV": 26, "1.5 eV": 23, "2 eV": 21, "3 eV": 14, "5 eV": 4.8}, "colour_CIELAB": {"L*": 78, "a*": -2, "b*": 3, "C*": 3}, "sunlight_absorbed_by_an_opaque_piece_percent": 46, "daylight_through_a_10_nm_film_percent": 23, "width_of_hyperbolic_range_eV": 0.0, "absorption_of_a_small_sphere_in_water_um2_per_um3": {"400 to 700 nm": 16, "700 to 1350 nm": 4.9}, "mean_interband_ε2_from_800_to_2500_nm": 25}, "ground_state": {"method": "r²SCAN+rVV10", "program": "dft", "energy_above_hull_meV_per_atom": 97, "magnetic_order": "none"}, "notes_on_the_results": {"notes": ["The free electrons' plasma energy is 3.56 eV (4.0 at 18° from c, 3.8 along b and 2.8 at 16° from a). The plasmon is given for light polarised in the direction in which the crystal conducts best. That polarisation's ε₁ first rises through zero at 0.81 eV, but with an ε₂ of 36 that is too damped to count as a plasmon. The lowest zero that is sharp, or has little loss, is the plasmon at 22.78 eV.", "Up to 8 eV, the mean ε₂ of the transitions between bands has a local peak of 26 at 1.2 eV. For light polarised in the direction in which the crystal conducts best, the ε₂ of the transitions between bands is already over 1 at 0.3 eV, the lowest energy that is looked at, so no onset is given. A clear window, in which it stays under 1 just above the plasmon, is looked for only where the plasmon lies under 5 eV.", "At 633 nm, depending on the polarisation, the reflectance runs from 47 to 55%, a contrast of 8 points.", "Between 0.5 and 5 eV, a small sphere of it in water absorbs with its most prominent peak at 4.80 eV, where its cross-section for each volume is 90 μm² per μm³ and ε is −2.2 + 4.6i for the polarisation that absorbs most. The sphere's plasmon needs ε₁ near −3.5 and a small ε₂.", "From 3.36 eV to 4.37 eV, ε₁ is negative for one polarisation and positive for another, and that is the widest of several such stretches. But to count as hyperbolic it has to be larger in size than ε₂ in both, and no such range is 0.05 eV wide. Within that stretch it comes nearest at 3.88 eV, where ε is −4.5 + 7.4i along b and 3.0 + 8.0i at 19° from a.", "The remaining notes are on the crystal's structure and ground state.", "Another structure of this formula, one from the Materials Project in space group P2_1/c, lies 90 meV per atom below the crystal."]}, "run_times": {"this_property": ["r²SCAN+rVV10 single point with independent-particle optics (6 atoms, 648 k-points, 324-point k-mesh for the optics, 69 bands, k·p interpolation between the k-points): 49 s on 4 vCPUs (Intel Xeon)."]}}